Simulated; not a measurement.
{"formula": "Na2CoH2F8", "space_group": "C2/m", "property": "refractive index and optical absorption", "method": {"name": "r²SCAN+U by independent particles, moved to HSE06's gap, without excitons, local fields, phonons or spin–orbit coupling", "program": "dft", "known_error": "We have no test on magnets, and in our tests on 54 other crystals with direct gaps over 1.2 eV, it missed the refractive index measured below the gap by 3% on average."}, "notes": ["In a magnet one shift for all transitions is crude, and those within an ion's own shell, which colour many such crystals, are missing.", "The onsets share the error of HSE06's gap. In our tests on 44 magnetic insulators of 3d metals, HSE06 missed the measured gap, mostly an edge of absorption, by 0.7 eV on average, and was usually too wide.", "Coordinates of k are in the reciprocal axes of the conventional cell.", "The remaining notes are on the crystal's structure and ground state.", "In our tests on five chlorides and bromides, the gap in r²SCAN with a U was up to 1.5 eV too narrow. We have tested no fluoride, whose gap may be several eV too narrow.", "r²SCAN+U can choose the wrong magnetic order, or give one to a crystal that really has none."], "caution": "The crystal's structure or ground state is in some doubt; see the notes after the results.", "structure": {"cell": {"a": 7.333, "b": 7.832, "c": 5.279, "beta": 114.86}, "sites": [["Na", "4g", 0, 0.2613, 0], ["Co", "2c", 0, 0, 0.5], ["H", "4i", 0.3468, 0, 0.287], ["F", "4i", 0.1371, 0, 0.2808], ["F", "4i", 0.4558, 0, 0.2314], ["F", "8j", 0.1583, 0.1602, 0.7198]], "relaxed_in": "r²SCAN+U (U = 2.3 eV on Co)", "starting_structure": "a guess, made by putting other elements into another crystal's structure, and relaxing or resizing it with learned potentials"}, "values": {"refractive_index_at_long_wavelengths": 1.56, "electronic_permittivity": 2.43, "refractive_index_at_589_nm": 1.59, "refractive_index_at_589_nm_by_polarisation": {"at 27° from c": 1.56, "along b": 1.61, "at 52° from a": 1.61}, "birefringence_at_long_wavelengths": 0.043, "birefringence_at_589_nm": 0.055, "abbe_number": 23, "onset_of_direct_absorption_at_1_per_μm_eV": 4.55, "onset_above_band_gap_eV": 0.72, "onset_of_direct_absorption_at_10_per_μm_eV": 4.67, "direct_absorption_at_589_nm_per_μm": 0, "efficiency_of_an_ideal_solar_cell_0.5_μm_thick_by_direct_absorption_percent": 0.0}, "ground_state": {"method": "r²SCAN+U", "program": "dft", "energy_above_hull_meV_per_atom": 0, "magnetic_order": "ferromagnetic", "kind_of_order_is_decided_in_this_method": false}, "notes_on_the_results": {"notes": ["Every transition is moved up by 1.61 eV, which makes the least direct gap 3.83 eV, as in HSE06. That is also its band gap.", "The transition across r²SCAN+U's least direct gap, at the zone-boundary point k = (0, 1, 0), is forbidden or nearly so: its Kane energy 2|p|²/m is under 0.01 eV. No transition at that point up to 3.0 eV higher has a mean Kane energy of 1 eV.", "Direct absorption that is under 1 per μm, but can still matter in a thick piece, begins at the least direct gap of 3.83 eV.", "Some polarisation reaches 1 per μm at 4.53 eV, and at 4.76 eV all of them do, a spread of 0.23 eV. The first polarisation lies at 53° from c and the last at 30° from a, 88° apart.", "Up to 11 eV, the mean ε₂, smoothed by 0.1 eV, has 5 peaks, of which the lowest in energy and the most prominent are 2.1 at 4.8 eV, 2.6 at 5.7 eV, 5.8 at 7.4 eV and 1.7 at 8.6 eV.", "The remaining notes are on the crystal's structure and ground state.", "The magnetic order is undecided, since the lowest states are too close to rank with confidence.", "The gap depends on the order: in r²SCAN+U and on the same k-points, another state, with opposed spins and no net moment, has a gap that is 0.07 eV wider."]}, "run_times": {"this_property": ["HSE06 single point with band energies (13 atoms, 48 k-points, bands at 3 k-points, spin-polarised): 43 s on 16 vCPUs (Intel Xeon).", "r²SCAN+U single point with independent-particle optics (13 atoms, 288 k-points, 72-point k-mesh for the optics, 86 bands, k·p interpolation between the k-points, spin-polarised): 49 s on 16 vCPUs (Intel Xeon).", "r²SCAN+U single point with independent-particle optics (13 atoms, 288 k-points, 1 k-point for the optics, 23 empty bands, spin-polarised): 44 s on 16 vCPUs (Intel Xeon).", "Together these used 36 vCPU-minutes."]}}